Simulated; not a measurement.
{"formula": "Sr2GaSbO6", "space_group": "I4/m", "property": "point defect", "of": {"defect": "interstitial H"}, "method": {"name": "HSE06 supercell at one k-point, with the atoms held where r²SCAN left them after a search in PBEsol, and corrected for its size", "program": "VASP 6.6.1, with our DFT code for the band gap and the permittivities, and pydefect 0.10.1 for the correction", "known_error": "Hydrogen's levels were 0.09 eV from measured ones on average in eight semiconductors, though in wide gaps it came out deep where a shallow state is also seen."}, "notes": ["Charges from +1 to −1 were calculated, in a supercell of 60 atoms whose images lie 9.6 Å apart. There, at one mean-value k-point, away from Γ, VASP relaxed eleven defect structures with PBEsol, and then, with r²SCAN, the best at each charge that the defect held. A relaxation stops, often at its first step in the second functional, once it is predicted to gain under 4 meV more in the first or 8 meV in the second, and that gain is counted. One that runs out of steps may have up to 50 meV left. The size correction (after Kumagai and Oba) uses a static permittivity of 17.3 to 17.6 by axis.", "Only its likeliest places were calculated, so a lower one may have been missed. Only the nearest neighbours are listed, so longer bonds may be left out.", "The remaining notes are on the crystal's structure and ground state.", "The gap in r²SCAN is typically 20 to 30% too narrow, by our tests."], "caution": "Some of these results are doubtful; see the notes after them.", "structure": {"cell": {"a": 5.535, "c": 7.961}, "sites": [["Sr", "4d", 0, 0.5, 0.25], ["Ga", "2a", 0, 0, 0], ["Sb", "2b", 0, 0, 0.5], ["O", "4e", 0, 0, 0.2513], ["O", "8h", 0.2151, 0.2847, 0]], "relaxed_in": "r²SCAN", "starting_structure": "a calculated one from the Materials Project"}, "values": {"host_band_gap_eV": 3.23, "stable_charges": [1, 0], "transition_levels": [{"charges": "+1/0", "above_valence_band_eV": 3.22, "below_conduction_band_eV": 0.01, "kind": "shallow donor"}]}, "ground_state": {"method": "r²SCAN", "program": "our DFT code", "energy_above_hull_meV_per_atom": 0, "magnetic_order": "none"}, "notes_on_the_results": {"notes": ["VASP then ran HSE06 on two of the defect's structures and on the perfect cell, with the atoms held. Those are the states that were stable in r²SCAN or might become so, and the hybrid hasn't tested any other charge. The valence-band top is the perfect cell's highest level, moved by r²SCAN's step from its k-point to the true top, and the gap of 3.2 eV is HSE06's by our DFT code. These values leave out spin–orbit coupling, which hardly changes the ground state's gap.", "As the Fermi level rises through the gap, the defect's charge goes from +1 to 0. (+1/0) is shallow: no deeper state of its electron was found, and a hydrogen-like model with a calculated band mass of 0.3 free-electron masses binds it by roughly 0.013 eV. No negative state was found to be stable in the gap.", "Counting from the valence-band top, the study from r²SCAN's energies, in the same gap, has (+1/0) shallow, about 0.013 eV from the conduction-band bottom by a hydrogen-like model.", "At a charge of +1, it has 1 O at 0.98 Å.", "In HSE06 some of the charge is in a band at a charge of 0, so that state is left out.", "These further numbers aren't settled. A state at a charge of 0 isn't counted, since some of the charge is in a band. If it is counted, then by HSE06's own states, at +1 and 0, (+1/0) lies 0.88 eV inside the conduction band. The energy of so spread an electron depends on the cell. At its one k-point, the perfect crystal's lowest empty level lies 1.11 eV above the conduction-band bottom, and the electron gains up to 0.18 eV by exchange with itself.", "A shallow level's depth isn't the hybrid's own, since the model takes its mass and permittivity from the study in r²SCAN. HSE06 often makes so wide a gap too narrow, by a few tenths of an eV or, in the widest, by over 2 eV, so levels may lie further from one edge or both than is given, and one just inside the true gap may be missed."]}, "run_times": {"this_property": ["Our DFT code, HSE06 single point with band energies (10 atoms, 4×4×4 k-mesh, bands at 2 k-points): 12 s on 16 vCPUs (AMD EPYC).", "Our DFT code, r²SCAN single point with band energies (10 atoms, 6×6×6 k-mesh, bands at 4 k-points): 12 s on 4 vCPUs (Intel Xeon Platinum 8259CL).", "Our DFT code, r²SCAN DFPT Γ-point phonons, permittivity and Born charges with their ground state (10 atoms, 5×5×5 k-mesh, further k-points of its own for the field's response): 45 s on 4 vCPUs (AMD EPYC 9R45).", "pydefect, finite-size charge corrections, 12 runs: 2 s each on 4 vCPUs, summing to 24 s.", "Its runs, timed or not, include those on the perfect crystal, and the semilocal search for the defect's structures."]}}